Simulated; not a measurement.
{"formula": "MgRh4B4", "space_group": "P4_2/nmc", "property": "plasma frequency and Fermi velocity", "method": {"name": "r²SCAN", "program": "The DFT code and BoltzTraP2 26.3.1", "known_error": "In our tests on 28 metals, its plasma frequencies missed the measured ones by 13% in the median and were mostly too high, most of all in the magnets Fe and FeSn, at 1.7 and 2.6 times the measured."}, "notes": ["BoltzTraP2 interpolated the bands from 655 irreducible k-points. The sums over the Fermi surface are at 300 K, without spin–orbit coupling. The plasma frequency is Drude's, unscreened. All electrons are taken to have one mean free path λ, which isn't calculated. Correlations that make electrons heavier are left out."], "structure": {"origin_choice": 2, "cell": {"a": 5.315, "c": 7.12}, "sites": [["Mg", "2a", 0.75, 0.25, 0.75], ["Rh", "8g", 0.25, 0.5036, 0.598], ["B", "8g", 0.25, 0.0765, 0.8941]], "relaxed_in": "r²SCAN", "starting_structure": "a calculated one from the Alexandria database"}, "values": {"plasma_frequency_eV": 3.76, "rms_fermi_velocity_1e5_m_per_s": 4.94, "resistivity_times_mean_free_path_1e-16_ohm_m2": 18.1, "lowest_plasma_frequency_eV": 3.64, "highest_plasma_frequency_eV": 3.98, "resistivity_times_mean_free_path_along_best_axis_1e-16_ohm_m2": 16.6, "resistivity_times_mean_free_path_along_worst_axis_1e-16_ohm_m2": 19.0}, "ground_state": {"method": "r²SCAN", "program": "dft", "energy_above_hull_meV_per_atom": 51, "magnetic_order": "none"}, "notes_on_the_results": {"notes": ["The plasma frequency is 3.64 eV in the ab plane and 3.98 along c, with a root mean square of 3.76. On their own k-mesh, these sums have 0.25 states per eV and atom at the Fermi level.", "The resistivity times λ is 19.0 × 10⁻¹⁶ Ω m² in the ab plane and 16.6 along c, with a harmonic mean of 18.1."]}, "run_times": {"this_property": ["r²SCAN single point with band energies, 7 runs (18 atoms, 216 k-points): from 6 s (bands at 48 k-points) to 18 s (bands at 655 k-points) on 16 vCPUs (AMD EPYC), summing to 91 s.", "BoltzTraP2, band interpolation and Boltzmann transport, 4 runs (18 atoms, 5 bands): from 4 s (105 irreducible k-points) to 5 s (655 irreducible k-points) on 4 vCPUs (AMD EPYC), summing to 18 s.", "Together these used 25 vCPU-minutes."]}}